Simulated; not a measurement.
{"formula": "C4H4Cl4O3", "space_group": "P2_1/c", "property": "band gap", "method": {"name": "HSE06, without phonons or spin–orbit coupling, but for the values that name the coupling", "program": "dft", "known_error": "In our tests on crystals of molecules or rare-gas atoms, HSE06's gap was 2 to 4.6 eV narrower than our G₀W₀'s and 3.8 narrower than one measured band gap, though 0.3 above one edge of absorption."}, "notes": ["Coordinates of k are in the reciprocal axes of the conventional cell."], "values": {"band_gap_eV": 6.39, "gap_type": "direct", "valence_top_at": "zone-boundary point k = (0.5, 0, 0)", "conduction_bottom_at": "zone-boundary point k = (0.5, 0, 0)", "least_direct_gap_eV": 6.39, "band_gap_with_spin_orbit_eV": 6.39}, "structure": {"cell": {"a": 10.527, "b": 8.865, "c": 9.872, "beta": 117.47}, "sites": [["C", "4e", 0.1643, 0.172, 0.3382], ["C", "4e", 0.1886, 0.1603, 0.8638], ["C", "4e", 0.2873, 0.5255, 0.8177], ["C", "4e", 0.3259, 0.6827, 0.8841], ["H", "4e", 0.0899, 0.101, 0.7908], ["H", "4e", 0.2209, 0.1362, 0.9833], ["H", "4e", 0.3102, 0.7384, 0.2931], ["H", "4e", 0.4369, 0.6842, 0.9718], ["O", "4e", 0.114, 0.1351, 0.1854], ["O", "4e", 0.1519, 0.5238, 0.6941], ["O", "4e", 0.2867, 0.0842, 0.4177], ["Cl", "4e", 0.0327, 0.1236, 0.4032], ["Cl", "4e", 0.2161, 0.7391, 0.968], ["Cl", "4e", 0.3261, 0.0966, 0.8208], ["Cl", "4e", 0.4228, 0.0258, 0.2565]], "relaxed_in": "r²SCAN+rVV10", "starting_structure": "a measured one from the Crystallography Open Database"}, "ground_state": {"method": "r²SCAN+rVV10", "program": "dft", "energy_above_hull_meV_per_atom": 366, "band_gap_eV": 4.88, "magnetic_order": "none"}, "notes_on_the_results": {"notes": ["Spin–orbit coupling doesn't change the gap in r²SCAN on this structure, and so is taken not to change HSE06's.", "The remaining notes are on the crystal's structure and ground state.", "Its volume ends 7% smaller than in the measured structure from which it began. The calculation leaves out thermal and zero-point expansion."]}, "run_times": {"this_property": ["HSE06 single point with band energies (60 atoms, 8 k-points, bands at 4 k-points): 48 s on 32 vCPUs (Intel Xeon).", "r²SCAN single point, 2 runs (60 atoms): 16 s (60 k-points) and 17 s (16 k-points) on 16 vCPUs.", "r²SCAN single point with band energies, 2 runs (60 atoms, 16 k-points): 20 s (bands at 17 k-points) and 43 s (bands at 59 k-points) on 16 vCPUs (Intel Xeon).", "r²SCAN+SOC single point with band energies (60 atoms, 16 k-points, with a search for the band edges over many further k-points): 52 s on 16 vCPUs (Intel Xeon).", "Together these used 65 vCPU-minutes.", "Of these, the runs added for a study of the band edges with spin–orbit coupling (methods run: r²SCAN, r²SCAN+SOC) used 39 vCPU-minutes.", "A calculation may also rest on runs that weren't added for it."]}}